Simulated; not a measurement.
{"step": "Ge–H → H in one of that atom's back bonds", "site": "a dangling bond on Ge, backed by two Ge and one O", "place": "0.3 Å into the Ge from interface 2, the lower (001) face of Ge under Al₂O₃", "stack": "Al₂O₃ on Ge(001)", "series": ["the step X–H → H in one of that atom's back bonds (X is the site's own atom), at the dangling bonds in a stack of Al₂O₃ on Ge(001)"], "model": "The clean cell has 242 atoms and is 11.4 × 11.4 Å in the plane. It repeats 17 Å of Ge and 13 Å of amorphous Al₂O₃, with no vacuum. The cell is a periodic stack of 17 Å of Ge(001), at its own r²SCAN lattice in the plane, and 13 Å of amorphous Al₂O₃, of about 3.1 g/cm³. The channel's two faces have 25 Ge–O and 4 Ge–H bonds, and 2 Ge–Ge between their own atoms. The film has just enough oxygen to close every shell. The learned potentials NEP89 and PET-MAD melted the film and cooled it over about 140 ps, with restraints that kept the faces' chosen bonds, the layers and a small dipole, and kept it from crystallising. It was chosen from several such quenches for a clean gap and a weak field in the channel, in r²SCAN. r²SCAN made and undid 12 defects in it, to let it settle, and relaxed its atoms and its period. A real interface has many local structures, and this is only one model. ", "method": "Plane-wave PAW DFT in our DFT code, with waves that fade out about a cutoff of 510 eV and end at 561, the one k-point (¼, ¼, ¼) and 0.01 eV of Gaussian smearing. A model of springs sketched routes for this step, with its possible partners and the sides from which they meet. A learned potential followed those, and proposed 2 routes. The meta-GGA r²SCAN took a single point at each one's top, and relaxed the ends of each, with all atoms free in a fixed lattice. It ran a climbing-image nudged elastic band of five inner images on 2 of them, and the one with about the lowest top is given, with a preference for the named bonds and for low ends. The screened hybrid HSE06 then relaxed that route's ends and band again. The values in the double range-separated hybrid HISS are single points on HSE06's structures. The values in the GGA RPBE are single points on r²SCAN's structures. The periodic images of each stage's fitted dipole are removed by this study's own model of layered dielectrics. Every functional's start, top and end were solved with a search for lower electronic states. This is one step at one site of one model, and another mechanism can be lower. The energies have no vibrations, tunnelling or temperature.", "known_errors": "Against 10 measured activation energies of H₂'s reaction with dangling bonds and of the H's loss, with zero-point terms, HSE06 was 0.35 eV off on average (16% of their size). That missed our marks, but beat predicting no change between like cases. The others' mean misses were: HISS 0.36 eV (17%), r²SCAN 0.39 eV (18%). At the Si and Ge of a channel, its barriers counted from H₂ in the gas were on average 0.33 eV too low (21%), and its energies to free an H atom 0.48 eV too high (18%). Some of the measured barriers count from H₂ dissolved in the oxide, which could move that first error by 0.1 eV (6%) either way. Those are all in Si, SiGe, SiC or SiO₂, and no other material's, passivant's or step's energy was checked. In 162 cases drawn at random, a wider search from another seed found a top over 0.1 eV lower in r²SCAN for 11, by up to 1.05 eV (65% of its barrier). In 124 cases, VASP's r²SCAN barrier on the same structures differed by 0.01 eV on average (0.9%).", "notes": ["In HSE06 H243 ends on Ge15 alone, and not midway in a bond.", "In r²SCAN another route's end, with the products placed otherwise, lies 0.12 eV under this one's, so the barrier from there is that much higher.", "The two paths differ in whether Ge4–H243 changes, so some of the functionals' spread may come from that."], "conventions": "The reaction energy is the end's less the start's. Each is this route's own local minimum, with the reactants or the products side by side, and their lowest form can lie well under it. Atoms keep their numbers in the clean stack, but for added ones and the site's own H, which follow those, and z runs across the layers. Each near atom is given in one periodic image, so a bond may cross the cell's edge. An IAO charge is an atom's charge in our DFT code's intrinsic atomic orbitals.", "bonds_in_HSE06": {"broken": ["Ge4–Ge15", "Ge4–H243"], "formed": ["Ge15–H243"]}, "barrier_eV": {"HSE06": 1.08, "HISS": 1.34, "r²SCAN": 0.96, "RPBE": 0.73}, "reverse_barrier_eV": {"HSE06": 0.34, "HISS": 0.45, "r²SCAN": 0.28, "RPBE": 0.22}, "reaction_energy_eV": {"HSE06": 0.74, "HISS": 0.9, "r²SCAN": 0.69, "RPBE": 0.51}, "agreement_of_the_functionals": {"spread_of_the_barrier": "0.61 eV, or 56% of HSE06's barrier", "all_give_the_reaction_energy_one_sign": true}, "paths": {"HSE06": {"distance_along_it_angstrom": [0.0, 0.55, 1.17, 1.83, 2.25, 2.61, 3.04], "uncorrected_energy_eV": [0.0, 0.08, 0.54, 1.08, 0.93, 0.79, 0.74], "lengths_angstrom": {"Ge4–Ge15": [2.49, 2.48, 2.63, 3.0, 3.17, 3.34, 3.47], "Ge4–H243": [1.5, 1.5, 1.51, 1.59, 1.74, 1.86, 1.95], "Ge15–H243": [3.41, 3.14, 2.62, 2.08, 1.74, 1.62, 1.57]}}, "r²SCAN": {"distance_along_it_angstrom": [0.0, 0.61, 1.18, 1.81, 2.22, 2.56, 2.93], "uncorrected_energy_eV": [0.0, 0.1, 0.53, 0.96, 0.84, 0.73, 0.69], "lengths_angstrom": {"Ge4–Ge15": [2.49, 2.49, 2.65, 3.02, 3.16, 3.31, 3.42], "Ge15–H243": [3.42, 3.11, 2.63, 2.14, 1.79, 1.66, 1.6]}}}, "hydrogen's_vibrations_in_r²SCAN": {"moving_atoms_with_all_others_held": ["H243"], "harmonic_modes_per_cm": {"start": [497, 801, 2215], "top": ["383i", 704, 1766], "end": [488, 618, 1669]}, "zero_point_energy_to_add_eV": {"barrier": {"H": -0.065, "D": -0.046}, "reverse_barrier": {"H": -0.019, "D": -0.013}, "reaction_energy": {"H": -0.046, "D": -0.032}}}, "rates": {"about": "Estimates as (kT/h) exp(−barrier/kT), with any zero-point term above, and with no entropy or tunnelling. They are for atoms that already lie as at that end, so the supply of a reactant isn't in them. A barrier under 0.15 eV has none, nor has a path with no top between its ends, or an end that is held or that lies over a dip. The isotope ratio is from the harmonic partition functions of the modes above. An error of 0.1 eV is a factor of 18 at 125 °C, and of 6 at 400 °C.", "forward at 125 °C": {"log10_per_second": {"HSE06": 0.1, "HISS": -3.2, "r²SCAN": 1.6, "RPBE": 4.5}, "spread_in_decades": 7.7, "rate_over_that_with_D_for_every_moving_H": 2.0}, "forward at 400 °C": {"log10_per_second": {"HSE06": 5.5, "HISS": 3.6, "r²SCAN": 6.4, "RPBE": 8.2}, "spread_in_decades": 4.6, "rate_over_that_with_D_for_every_moving_H": 1.7}, "reverse at 125 °C": {"log10_per_second": {"HSE06": 8.9, "HISS": 7.5, "r²SCAN": 9.6, "RPBE": 10.4}, "spread_in_decades": 2.9, "rate_over_that_with_D_for_every_moving_H": 1.4}, "reverse at 400 °C": {"log10_per_second": {"HSE06": 10.7, "HISS": 9.9, "r²SCAN": 11.2, "RPBE": 11.6}, "spread_in_decades": 1.7, "rate_over_that_with_D_for_every_moving_H": 1.4}}, "electrons_in_HSE06": {"gap of Ge, eV": 0.67, "start": {"iao_charges": {"H243": -0.01, "Ge4": 0.64, "Ge15": -0.06}}, "top": {"iao_charges": {"H243": 0.01, "Ge4": 0.63, "Ge15": 0.0}, "localised orbitals over the valence edge of Ge": [{"eV": -0.67, "spin": "both", "filling": 1.0, "largest_shares": {"Ge15": 0.1, "Ge4": 0.1, "Ge10": 0.04, "H243": 0.04}}, {"eV": 1.2, "spin": "both", "filling": 0.0, "largest_shares": {"Ge4": 0.13, "Ge15": 0.08, "Ge10": 0.07, "H243": 0.05}}]}, "end": {"iao_charges": {"H243": -0.07, "Ge4": 0.72, "Ge15": 0.1}}}, "ends_in_HSE06": {"start": [{"atom": "H243", "bonds_angstrom": {"Ge4": 1.504}}, {"atom": "Ge4", "bonds_angstrom": {"H243": 1.504, "O110": 1.797, "Ge10": 2.473, "Ge15": 2.488}, "bond_angles_degrees": [98.0, 100.2, 112.0, 113.6, 115.1, 118.6]}, {"atom": "Ge15", "bonds_angstrom": {"Ge7": 2.413, "Ge20": 2.464, "Ge23": 2.478, "Ge4": 2.488}, "bond_angles_degrees": [99.7, 104.2, 107.0, 107.5, 108.7, 126.6]}], "end": [{"atom": "H243", "bonds_angstrom": {"Ge15": 1.574}}, {"atom": "Ge4", "bonds_angstrom": {"O110": 1.801, "Ge10": 2.689}, "bond_angles_degrees": [106.6]}, {"atom": "Ge15", "bonds_angstrom": {"H243": 1.574, "Ge7": 2.412, "Ge20": 2.429, "Ge23": 2.472}, "bond_angles_degrees": [99.2, 102.8, 111.8, 113.5, 113.8, 114.3]}]}, "near_atoms_in_HSE06_angstrom": {"start": {"H243": [-0.6, 0.77, -0.92], "Ge4": [-0.16, 1.26, 0.43], "Ge15": [0.67, -0.5, 1.98], "O181": [-0.9, -1.96, -0.76], "O110": [1.16, 2.35, -0.12], "O173": [-2.85, 0.17, -0.37], "Al218": [-2.26, -1.14, -1.39], "Ge7": [2.3, -1.85, 0.81], "O117": [1.86, -2.28, -0.92], "O215": [1.77, 0.2, -2.51], "O121": [-1.26, -0.15, -2.87], "O109": [3.36, -0.56, 0.07], "Ge10": [-1.82, 2.37, 1.89], "Al195": [0.28, 0.22, -3.56], "Ge20": [-0.7, -2.04, 3.33], "Ge23": [2.17, 0.71, 3.53], "O190": [0.44, 1.97, -3.65], "Ge5": [2.3, 3.47, 0.66], "Al159": [-4.01, 1.29, -0.83], "Al136": [-2.9, 0.39, -3.46], "O204": [-2.42, 2.18, -3.36], "O111": [-3.56, 2.96, -0.81]}, "top, those over 0.1 Å from the start": {"H243": [0.0, 0.0, 0.0], "Ge4": [-0.37, 1.54, -0.08], "Ge15": [0.54, -0.47, 1.95], "O110": [1.17, 2.43, -0.34], "O173": [-2.75, 0.24, -0.41]}, "end, those over 0.1 Å from the start": {"H243": [0.02, 0.08, 0.97], "Ge4": [-0.31, 1.48, -0.34], "Ge15": [0.74, -0.72, 2.12], "O110": [1.19, 2.47, -0.37], "O173": [-2.77, 0.23, -0.43], "Ge10": [-1.72, 2.3, 1.8], "Ge20": [-0.76, -2.14, 3.41]}}, "other_routes_in_r²SCAN": ["Its top lies 0.16 eV over the given one's."], "run_times": ["r²SCAN relaxation in our DFT code (242 atoms): 102 s on 16 vCPUs (AMD EPYC).", "r²SCAN single point with a search for lower states in our DFT code, 4 runs (242 atoms): 150 to 744 s each on 16 vCPUs (AMD EPYC, Intel Xeon).", "sketches of the reaction's routes from a model of springs: 3 s on 2 vCPUs (AMD EPYC).", "searches for saddles and their ends with a learned potential, and not DFT (242 atoms): 10 s on one shared H100.", "r²SCAN single point in our DFT code, 2 runs (242 atoms): 72 to 86 s each on 16 vCPUs (AMD EPYC, Intel Xeon).", "r²SCAN relaxation of a reaction's end in our DFT code, 4 runs (242 atoms): 108 to 280 s each on 16 vCPUs (AMD EPYC, Intel Xeon).", "r²SCAN elastic band in our DFT code, 2 runs (242 atoms): 733 to 739 s each on 32 vCPUs (Intel Xeon).", "HSE06 relaxation in our DFT code (242 atoms): 231 s on 32 vCPUs (AMD EPYC).", "HSE06 single point with a search for lower states in our DFT code (242 atoms): 51 s on one H100.", "HSE06 relaxation of a reaction's end in our DFT code, 2 runs (242 atoms): 203 to 253 s each on 32 vCPUs (AMD EPYC, Intel Xeon).", "HSE06 elastic band in our DFT code (242 atoms): 3,076 s on 32 vCPUs (AMD EPYC).", "HSE06 single point with a search for lower states in our DFT code, 3 runs (242 atoms): 798 to 1,675 s each on 32 vCPUs (AMD EPYC, Intel Xeon).", "HISS single point with a search for lower states in our DFT code, 3 runs (242 atoms): 1,343 to 2,424 s each on 32 vCPUs (AMD EPYC 9755, Intel Xeon).", "HISS single point with a search for lower states in our DFT code (242 atoms): 83 s on one H200.", "RPBE single point with a search for lower states in our DFT code, 4 runs (242 atoms): 232 to 513 s each on 16 vCPUs (Intel Xeon).", "r²SCAN displacements of hydrogen in our DFT code, 3 runs (242 atoms): 256 to 418 s each on 16 vCPUs (AMD EPYC, Intel Xeon)."]}